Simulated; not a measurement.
{"formula": "CsCdBr3", "space_group": "Pm-3m", "property": "Bader charges", "method": {"name": "r²SCAN+rVV10, with Bader's analysis of the density", "program": "our DFT code", "known_error": "In our tests on over 100 crystals, our DFT code's and VASP's mean charges of an element differed by 0.01 e in the median, and by about 0.3 e at most, in perchlorates, where our DFT code's match a calculation with all the electrons."}, "notes": ["A Bader charge is not an oxidation state: in a salt it's usually smaller, and in an alloy it also counts how the atoms share the space.", "Our own script averages the atoms' charges, and gives any maximum of the density on a bond between two like atoms of a non-metal or metalloid to those atoms.", "The remaining notes are on the crystal's structure and ground state.", "A real form can lie above another if it is made at high pressure or temperature. DFT can also misrank two forms, as r²SCAN puts rutile above anatase, and hcp Co above bcc.", "The gap of a halide in r²SCAN+rVV10 is typically 25 to 35% too narrow, by our tests."], "caution": "The crystal's structure or ground state is in some doubt; see the notes after the results.", "values": {"mean_charges_e": {"Cs": 0.86, "Cd": 1.11, "Br": -0.66}, "mean_basin_volumes_Å3": {"Cs": 38.8, "Cd": 16.5, "Br": 36.8}}, "structure": {"cell": {"a": 5.494}, "sites": [["Cs", "1a", 0, 0, 0], ["Cd", "1b", 0.5, 0.5, 0.5], ["Br", "3c", 0, 0.5, 0.5]], "relaxed_in": "r²SCAN+rVV10", "starting_structure": "a calculated one from the Materials Project"}, "ground_state": {"method": "r²SCAN+rVV10", "program": "our DFT code", "energy_above_hull_meV_per_atom": 18, "magnetic_order": "none"}, "notes_on_the_results": {"notes": ["The remaining notes are on the crystal's structure and ground state.", "The crystal lies 18 meV per atom above another structure of this formula, one from the Materials Project in space group P6_3/mmc."]}, "run_times": {"this_property": ["Our DFT code, r²SCAN+rVV10 single point with Bader charges (5 atoms, 256 k-points): 8 s on 4 vCPUs (AMD EPYC)."]}}